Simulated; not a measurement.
{"formula": "Ni2GaTe3", "space_group": "P-3m1", "property": "electric field gradients and quadrupole couplings", "method": {"name": "r²SCAN+rVV10", "program": "our DFT code", "known_error": "In our tests on 74 crystals, 83 quadrupole couplings of various elements lay typically 10% from the measured ones, and within 25% four times in five, though small ones can be far off."}, "notes": ["The gradients are for atoms at rest. Vzz is the tensor's principal value of largest size. A coupling is the size of eQVzz/h, for the isotope's tabulated quadrupole moment Q (Stone, IAEA, INDC(NDS)-0833, 2021). A site's number counts its element's sites in the structure's order.", "Spin–orbit coupling is left out, which can move the gradients at and beside Te. In our tests it moved some heavy elements' by next to nothing, and Bi's in Bi₂Se₃ by over half."], "caution": "Some of these results are doubtful; see the notes after them.", "values": {"sites": {"Ni1": {"Vzz_1e21_V_per_m2": 0.52, "asymmetry": 0.0, "isotope": "61Ni", "quadrupole_coupling_size_MHz": 2.02, "highest_NQR_line_MHz": 1.01}, "Ni2": {"Vzz_1e21_V_per_m2": -1.45, "asymmetry": 0.27, "isotope": "61Ni", "quadrupole_coupling_size_MHz": 5.69, "highest_NQR_line_MHz": 2.88}, "Ga": {"Vzz_1e21_V_per_m2": 1.92, "asymmetry": 0.0, "Vzz_axis": "along c", "isotope": "69Ga", "quadrupole_coupling_size_MHz": 7.92, "highest_NQR_line_MHz": 3.96}, "Te": {"Vzz_1e21_V_per_m2": -6.31, "asymmetry": 0.34}}}, "structure": {"cell": {"a": 7.553, "c": 5.236}, "sites": [["Ni", "1a", 0, 0, 0], ["Ni", "3e", 0.5, 0, 0], ["Ga", "2d", "1/3", "2/3", 0.2453], ["Te", "6i", 0.1711, 0.8289, 0.7555]], "relaxed_in": "r²SCAN+rVV10", "starting_structure": "a calculated one from the Alexandria database"}, "ground_state": {"method": "r²SCAN+rVV10", "program": "our DFT code", "energy_above_hull_meV_per_atom": 95, "magnetic_order": "none"}, "notes_on_the_results": {"notes": ["By Löwdin's projections, Ga's p orbital along the axis of Vzz holds 0.58 electrons, and the two across it 0.59 each on average. These counts move charge from anions to cations, so they compare only between sites with like neighbours, and to about 0.03 electron. In our tests an imbalance of under 0.2 electron followed the gradient poorly.", "The gradient at Ni1 and Ni2 is less sure than the known error says. In our repeats of gradients over 0.3 × 10²¹ V/m² that passed our other checks, our DFT code's and VASP's sizes differed by over a quarter at 17 of 48 sites of Ni and 12 of 44 of Ir, against 4% of all others.", "At Ni1, Ni2 and Te, a coarser mesh of k-points may change the gradient by up to a quarter, or by 0.04 × 10²¹ V/m² where it is small."]}, "run_times": {"this_property": ["Our DFT code, r²SCAN+rVV10 single point with electric field gradients, 2 runs (12 atoms): 12 s (900 k-points) and 24 s (480 k-points) on 16 vCPUs.", "Our DFT code, r²SCAN+rVV10 single point (12 atoms, 480 k-points): 11 s on 16 vCPUs (AMD EPYC).", "Together these used 13 vCPU-minutes."]}}